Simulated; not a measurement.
{"formula": "K4Tl3Cl8", "space_group": "C2/m", "property": "Bader charges", "method": {"name": "r²SCAN+rVV10, with Bader's analysis of the density", "program": "our DFT code", "known_error": "In our tests on over 100 crystals, our DFT code's and VASP's mean charges of an element differed by 0.01 e in the median, and by about 0.3 e at most, in perchlorates, where our DFT code's match a calculation with all the electrons."}, "notes": ["Sites are numbered by element in the order of the structure's list, and are given only where an element's atoms differ by 0.05 e or more.", "A Bader charge is not an oxidation state: in a salt it's usually smaller, and in an alloy it also counts how the atoms share the space.", "Our own script averages the atoms' charges, and gives any maximum of the density on a bond between two like atoms of a non-metal or metalloid to those atoms.", "Electrons between the atoms, as in an electride, count as an atom's unless the density has a maximum there.", "The values leave out spin–orbit coupling."], "structure": {"cell": {"a": 12.171, "b": 12.267, "c": 8.667, "beta": 134.06}, "sites": [["K", "2a", 0, 0, 0], ["K", "2d", 0, 0.5, 0.5], ["K", "4e", 0.25, 0.25, 0], ["Tl", "2b", 0, 0.5, 0], ["Tl", "4f", 0.25, 0.25, 0.5], ["Cl", "4g", 0, 0.2471, 0], ["Cl", "4h", 0, 0.2507, 0.5], ["Cl", "4i", 0.2471, 0, 0.4967], ["Cl", "4i", 0.2586, 0, 0.0162]], "relaxed_in": "r²SCAN+rVV10", "starting_structure": "a calculated one from the Alexandria database"}, "values": {"mean_charges_e": {"K": 0.84, "Tl": 0.81, "Cl": -0.73}, "charges_of_unlike_sites_e": {"Tl1": 0.76, "Tl2": 0.83, "Cl1": -0.73, "Cl2": -0.7, "Cl3": -0.69, "Cl4": -0.78}, "mean_basin_volumes_Å3": {"K": 20.4, "Tl": 29.8, "Cl": 35.4}}, "ground_state": {"method": "r²SCAN+rVV10", "program": "our DFT code", "energy_above_hull_meV_per_atom": 87, "magnetic_order": "none"}, "notes_on_the_results": {"notes": ["The basins leave out 2% of the cell, where the density is under 0.001 electrons per bohr³."]}, "run_times": {"this_property": ["Our DFT code, r²SCAN+rVV10 single point with Bader charges (15 atoms, 192 k-points, spin-polarised): 2.2 min on 16 vCPUs (Intel Xeon)."]}}